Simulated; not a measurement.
{"formula": "Er2CdS4", "space_group": "Fd-3m", "property": "relaxed structure and ground state", "method": {"name": "r²SCAN0", "program": "our DFT code", "in_general": "The crystal is relaxed with density functional theory in our DFT code, a plane-wave PAW code, using r²SCAN0, a hybrid of r²SCAN with a quarter of exact exchange, with spin. DFT starts from a learned potential's guess (PET-MAD or PET-OMat) where that lies near the starting structure, and from the starting structure too where the guess goes far. A few collinear magnetic orders are tried wherever a moment survives, and the relaxation keeps the starting symmetry unless such an order lowers it. All this is at 0 K, for perfectly ordered crystals, without zero-point energy, spin–orbit coupling, a Hubbard U or long-range dispersion forces. Here r²SCAN relaxes each crystal first and searches its magnetic orders. r²SCAN0 then relaxes it again on a coarser k-mesh, and its energy is corrected to the usual mesh by the change that r²SCAN shows between the two. In HSE06, where we tested it, that leaves an error of about 2 meV per atom in an insulator, and up to 20 in a metal. Where both functionals give a crystal no moments and a gap of over 0.15 eV, and r²SCAN shows that the coarser mesh displaces its structure, that is corrected in the same way.", "caveats": ["Holding 4f in the core can leave false steps in formation energy against La and Lu, which keep it in the valence. We haven't measured them in r²SCAN0. A frozen 4f shell overstates the lanthanides' contraction. In our r²SCAN tests against measured cells, insulators' volumes were typically 2% too large with Pr or Nd and 1 to 2% too small with Dy to Tm, against 0.5% too large with Y, La or Lu.", "Our PAW files hold the 4f electrons of Er in the core, as those of a trivalent ion, so its 4f moments and levels are left out unless a method treats that shell by name."]}, "notes": ["Er is calculated as trivalent, with its 4f electrons held in the core, so their moment and levels are left out. Its PAW file is pslibrary's, regenerated by Quantum ESPRESSO 7.5's atomic code with an added f projector that was set by agreement with VASP.", "Holding 4f in the core can leave false steps in formation energy against La and Lu, which keep it in the valence. We haven't measured them in r²SCAN0. A frozen 4f shell overstates the lanthanides' contraction. In our r²SCAN tests against measured cells, insulators' volumes were typically 2% too large with Pr or Nd and 1 to 2% too small with Dy to Tm, against 0.5% too large with Y, La or Lu."], "values": {"volume_Å3_per_atom": 24.64, "density_g_per_cm3": 5.54, "formation_energy_eV_per_atom": -2.058, "band_gap_eV": 3.07, "least_direct_gap_eV": 3.07, "magnetic_order_without_4f_moments": "none"}, "structure": {"origin_choice": 2, "cell": {"a": 11.134}, "sites": [["Er", "16c", 0, 0, 0], ["Cd", "8b", 0.375, 0.375, 0.375], ["S", "32e", 0.2425, 0.2425, 0.2425]], "relaxed_in": "r²SCAN0", "starting_structure": "a measured one from the Crystallography Open Database", "before_relaxation": {"space_group": "Fd-3m", "origin_choice": 2, "cell": {"a": 11.1}, "sites": [["Er", "16c", 0, 0, 0], ["Cd", "8b", 0.375, 0.375, 0.375], ["S", "32e", 0.2409, 0.2409, 0.2409]]}}, "measured": ["Measured at an unlisted temperature: a = 11.100 Å (Tomas et al., Materials Research Bulletin 13, 857, 1978; COD 1525393). The relaxed volume is 0.9% larger. In the measured cell, the relaxed fractional coordinates put every atom within 0.04 Å of its measured place."], "notes_on_the_results": {"notes": ["Relaxed Er₂CdS₄: space group Fd-3m, 14 atoms in the primitive cell, 24.64 Å³ per atom, 5.54 g/cm³", "Neighbours: Er has 6 S at 2.70 Å [ErS₆ octahedron, angles 86 to 94°]. Cd has 4 S at 2.55 Å [CdS₄ tetrahedron]. S has 1 Cd at 2.55 Å and 3 Er at 2.70 Å. The shortest Er–Er distance is 3.94 Å.", "Formation energy: −2.058 eV per atom, from hcp Er (space group P6_3/mmc, with weak ferromagnetic 5d moments in r²SCAN0), hcp Cd (space group P6_3/mmc) and orthorhombic S₈ (space group Fddd).", "Magnetism: no moments. Er's 4f moment is left out, since its 4f electrons are held in the core.", "r²SCAN had relaxed the crystal to 24.78 Å³ per atom.", "Band gap (r²SCAN0): 3.07 eV, direct, at Γ. On this structure r²SCAN's gap is 1.57 eV, and direct."]}, "run_times": {"this_calculation": ["Our DFT code, r²SCAN single point, 4 runs (14 atoms): from 12 s (5×5×5 k-mesh) to 27 s (3×3×3 k-mesh, spin-polarised) on 4 vCPUs (Intel Xeon), summing to 77 s.", "Our DFT code, r²SCAN relaxation (14 atoms, 3×3×3 k-mesh, 5 steps): 19 s on 4 vCPUs (Intel Xeon).", "Our DFT code, r²SCAN0 relaxation (14 atoms, 16 k-points, 4 steps): 2.2 min on 16 vCPUs (Intel Xeon).", "Our DFT code, r²SCAN single point with band energies, 2 runs (14 atoms, 3×3×3 k-mesh): 9 s (bands at 2 k-points) and 15 s (bands at 20 k-points) on 4 vCPUs (Intel Xeon).", "Our DFT code, r²SCAN0 single point (14 atoms, 3×3×3 k-mesh): 14 s on 16 vCPUs (AMD EPYC).", "Together these used 47 vCPU-minutes."]}}